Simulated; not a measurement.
{"formula": "Ca2Pd3In", "space_group": "R-3m", "property": "surface energy and work function", "of": {"face": "(0 1 -1 2)", "termination": "half a plane of PdIn, with Ca at 1.00 Å beneath it as cut"}, "method": {"name": "r²SCAN on a slab", "program": "dft", "known_error": "In our r²SCAN tests, work functions were 0.2 eV too low on average and up to 0.7 (37 faces of 16 crystals), and five elements' mean surface energies within 21% of measurement; compounds' are untested."}, "notes": ["The surface stress is rough: in our test on one face of a metal, it went from 0.8 to 1.9 N/m with the mesh and the thickness.", "The cut leaves half of one plane on each side, and a face that ends in a whole plane can have very different values.", "The cut breaks 22.6 Ca–Pd (3.14 to 3.29 Å), 9.7 Ca–In (3.34 Å), 6.5 Ca–Ca (3.27 to 3.46 Å), 6.5 Pd–In (2.71 Å) and 6.5 Pd–Pd (2.86 Å) bonds per nm², for the two new faces together.", "The slab is bare and stoichiometric. A learned potential (PET-OMat) chose its cut and starting positions, from which r²SCAN relaxed it. A reconstruction may have been missed, and no other thickness was tried."], "values": {"surface_energy_J_per_m2": 1.04, "work_function_eV": 3.39, "tensile_surface_stress_averaged_over_directions_N_per_m": 1.5, "outer_atoms_move_out_from_slab_middle_A": {"Pd": -0.31, "In": 0.01}}, "structure": {"cell": {"a": 5.712, "c": 12.905}, "sites": [["Ca", "6c", 0, 0, 0.3733], ["Pd", "9d", 0.5, 0, 0.5], ["In", "3a", 0, 0, 0]], "relaxed_in": "r²SCAN", "starting_structure": "a calculated one from the Alexandria database", "slab": {"atoms": 48, "thickness_A": 15.7, "surface_cell": {"a": 5.42, "b": 11.42, "gamma": 90.0}}}, "ground_state": {"method": "r²SCAN", "program": "dft", "energy_above_hull_meV_per_atom": 0, "magnetic_order": "none"}, "notes_on_the_results": {"notes": ["Another cut of this face gives 1.04 J/m², as the mean of its two sides."]}, "run_times": {"this_property": ["The learned potential PET-OMat, first guess at the structure, which DFT may not use (6 atoms): 6 s on 4 vCPUs (Intel Xeon).", "The learned potential PET-OMat, screening and relaxations of candidate slabs, 3 runs (at most 112 atoms): from 37 s (1 face) to 2.6 min (12 faces) on 16 vCPUs (Intel Xeon), summing to 3.9 min.", "r²SCAN relaxation in a fixed cell, 6 runs (cell with vacuum): from 25 s (24 atoms, 49 k-points, 4 steps) to 77 s (48 atoms, 28 k-points, 4 steps) on 16 vCPUs (AMD EPYC), summing to 4.9 min.", "r²SCAN single point, 9 runs: from 22 s (24 atoms, 100 k-points, cell with vacuum) to 83 s (48 atoms, 60 k-points, cell with vacuum) on 16 vCPUs, summing to 7.2 min.", "r²SCAN single point, 3 runs (6 atoms): from 32 s (1,500 k-points) to 82 s (1,700 k-points) on 4 vCPUs (AMD EPYC), summing to 2.6 min.", "Together these used 4.5 vCPU-hours.", "These runs were for 6 cuts of its faces together."]}}